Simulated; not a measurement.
{"stack_from_the_bottom_up": "NiAl(110) | one sheet of h-BN | NiAl(110)", "subject": "The electrical resistance and the adhesion of a thin crystalline layer between two conductors, as at the floor of a via in a chip's wiring.", "series": ["Conductors on both sides of one sheet of h-BN (what changes is the conductor, and with it the match of the lattices)", "Liners between two crystals of NiAl(110) (what changes is the liner, which is one sheet, a film of about 1 nm, or a few such films)"], "method": {"structure": "Plane-wave PAW r²SCAN+rVV10 in our DFT code, at 0 K, with a smooth cutoff centred on 510 eV and no spin–orbit coupling. The slab has 220 atoms and 106 Å², with vacuum beyond it and a dipole correction. Its crystals share one plane lattice, at which each bulk was relaxed along the normal. Each lead's outer planes keep that bulk's spacing, and the upper ones move as one block. The rest was relaxed with 8 k-points in the plane and 0.2 eV of Gaussian smearing, without spin.", "search": "The learned potentials PET-MAD-XS and PET-MAD proposed forms, in 1,215 relaxations and short anneals. Those varied each crystal's translation and twin, and the number of each lead's atoms at its face (by whole formula units), which come from or go to its bulk. The first, independent searches ended 0.00 and 0.03 J/m² over PET-MAD's lowest, and others went on from their forms, so a lower one may well exist. r²SCAN+rVV10 relaxed 6 forms, and the lowest that kept both leads' crystals whole is given. The faces, their terminations and orientation, and the repeat were chosen, and not searched. The interfaces were kept sharp, so mixing and reaction weren't tried.", "resistance": "Landauer transmission at zero bias between two semi-infinite perfect crystals, from plane-wave PAW DFT in our DFT code, in r²SCAN, PBEsol and LAK (the meta-GGA of Lebeda, Aschebrock and Kümmel), all on one structure. The junction's potential comes from a slab of 400 atoms, with about 15 Å or more of each crystal, k-points that span 38 Å or more, a Gaussian smearing of 0.1 eV and no search for lower electronic states. Each crystal's potential comes from a bulk run of its own. The plane waves fade out smoothly around 510 eV in r²SCAN, 480 eV in PBEsol and 570 eV in LAK. The conductance per area, G, is averaged over the electrons' energies at 300 K, with the atoms at rest, and is summed over 1,415 inequivalent k-points in r²SCAN, which the program refined. With G₁ and G₂ the perfect crystals' ballistic conductances, the specific resistance is 1/G − (1/G₁ + 1/G₂)/2, a formula that takes the arriving electrons' directions to be randomised. 1 fΩ m² is 10⁻¹⁵ Ω m².", "adhesion": "The work of adhesion parts two materials. A bare lead is left with a perfect, pure face, for which any atoms come from or go to its bulk, and a film stays on its other side. The stack has the same layers from both ends, so only its upper side was parted. Each half keeps the stack's plane lattice, and was shaken and relaxed by r²SCAN+rVV10, with no search for reconstructions. The energies are single points with 16 k-points and 0.15 eV of smearing, extrapolated to none, each with a search for lower electronic states, which tries other magnetic orders in r²SCAN+rVV10 only. rev-vdW-DF2 and vdW-DF-cx use r²SCAN+rVV10's structures, scaled evenly to their own mean volume of the two leads."}, "checks_and_errors": {"resistance": "This method missed its lab check. On sharp joins of 27 pairs of elemental metals, the main method differed from the resistances measured in cold, mostly sputtered multilayers by a factor of 1.8 on average, with 16 too high, and several off by over threefold. A magnet counted by a quarter of the sum of its two spins' resistances. Without the 4 pairs that mix most in those samples the mean factor was 1.6. Where two pairs' measurements differ by over 75%, it ordered them rightly 83% of the time. Through a layer of h-BN it was many orders of magnitude under the one measurement, whose transferred sheet may not have been in clean contact. We found no usable measurement for a conducting liner, a residue or a compound's join. As a second code, SIESTA with TBtrans repeated 88 of our smaller junctions in PBEsol, on the same structures and by the same formula. Of those, 53 had a liner or residue, and 81 were drawn at random. It gave no result on 2 more. It hadn't finished 2 more. Our DFT code's whole resistance differed from SIESTA's by a median 1.9%, and by at most 17%.", "adhesion": "Works of adhesion missed our lab check, on 12 similar pairs, nearly all with Cu. Clean cells at 0 K differed from the measurements, most of which were made hot, by 99% of their size on average (10 too high).", "our_tests_of_these_stacks": "In 12 stacks, longer leads with refined k-points moved the resistance by under 4%, but by 9% through graphene. In eight, denser k-points moved the work by under 1%. Relaxing 4 Å more of each lead moved the work by up to 3%, and the resistance by up to 4% in six joins and by 5, 9 and 21% through three crystalline films. In 11 such stacks drawn at random, a search of twice the effort from another seed found a form over 0.01 J/m² lower once, by 0.08 J/m². The match matters more: Mo(001) | TiN(001) | Mo(001) had about three times the resistance and twice the adhesion with Mo[100] along TiN[110], atom for atom, as with their cube axes aligned, at 8:9 cells. ", "limits": "The film has no vacancies or grain boundaries, and its atoms are at rest, so it lacks a real film's own resistivity, and its resistance needn't rise with its thickness. A real liner is often amorphous, off its formula or oxidised. A small repeat has no widely spaced misfit dislocations, and fixes the crystals' orientation and strain."}, "layers_in_r²SCAN+rVV10": {"lower NiAl": {"crystal": "CsCl type", "surface_cells": 9, "principal_strains_in_the_plane_percent": [1.6, 0.5], "strain_along_the_normal_percent": -0.8}, "h-BN": {"crystal": "h-BN", "surface_cells": 20, "principal_strains_in_the_plane_percent": [-0.5, -1.5], "height_from_its_lowest_atom_to_its_highest_A": 0.1, "mean_and_largest_distance_of_an_atom_from_its_crystal's_site_A": [0.02, 0.05], "least_angle_between_its_closest_rows_(zigzag_in_the_sheet)_and_those_of_the_crystal_below_deg": 14}, "upper NiAl": {"crystal": "CsCl type", "surface_cells": 9, "principal_strains_in_the_plane_percent": [1.6, 0.5], "strain_along_the_normal_percent": -0.8, "least_angle_between_its_closest_rows_(zigzag_in_the_sheet)_and_those_of_the_crystal_below_deg": 14}, "atoms_added_to_the_lower_and_the_upper_lead's_perfect_face": [0, 0]}, "resistance": {"by_method": {"r²SCAN": {"specific_resistance_fOhm_m2": 32.5, "conductance_per_fOhm_m2": 0.02983, "perfect_crystal's_ballistic_conductance_per_fOhm_m2": 1.02, "percent_of_channels_reflected": 97.1, "program's_estimate_of_the_k_sum's_error_in_the_conductance_percent": 1.0}, "PBEsol": {"specific_resistance_fOhm_m2": 30.4, "conductance_per_fOhm_m2": 0.03186, "perfect_crystal's_ballistic_conductance_per_fOhm_m2": 1.03, "percent_of_channels_reflected": 96.9, "change_in_the_resistance_on_every_other_k_point_percent": -2.3}, "LAK": {"specific_resistance_fOhm_m2": 35.4, "conductance_per_fOhm_m2": 0.02747, "perfect_crystal's_ballistic_conductance_per_fOhm_m2": 1.02, "percent_of_channels_reflected": 97.3, "change_in_the_resistance_on_every_other_k_point_percent": -1.3}}, "range_across_methods_as_percent_of_their_mean": 15.3, "what_it_adds_to_a_via_of_10_by_10_nm_in_r²SCAN_ohm": 325}, "adhesion": {"h-BN | upper NiAl": {"work_of_adhesion_J_m2": {"r²SCAN+rVV10": 0.38, "rev-vdW-DF2": 0.34, "vdW-DF-cx": 0.39}, "work_functions_of_the_parted_faces_in_r²SCAN+rVV10_eV": {"lower half": 4.38, "upper half": 4.9}}}, "with_copper_for_comparison": {"Cu(111) | one sheet of h-BN | Cu(111)": {"specific_resistance_fOhm_m2": {"r²SCAN": 11.7, "PBEsol": 9.24, "LAK": 14.3}, "work_of_adhesion_J_m2": {"r²SCAN+rVV10": 0.59, "rev-vdW-DF2": 0.46, "vdW-DF-cx": 0.57}}}, "bonds_and_charges_in_r²SCAN+rVV10": {"lower NiAl | h-BN": {"spacing_of_the_two_first_layers_A": 3.59, "their_ranges_of_heights_A": [0.17, 0.1], "pairs_of_the_two_materials": {"Al-B": {"shortest_A": 3.56}, "Al-N": {"shortest_A": 3.48}, "Ni-B": {"shortest_A": 3.67}, "Ni-N": {"shortest_A": 3.67}}, "atoms_at_the_interface": {"lower NiAl": {"Al": {"atoms": 9, "mean_bader_charge_e": 1.47}, "Ni": {"atoms": 9, "mean_bader_charge_e": -1.72}}, "h-BN": {"B": {"atoms": 20, "mean_bader_charge_e": 2.31}, "N": {"atoms": 20, "mean_bader_charge_e": -2.33}}}}, "h-BN | upper NiAl": {"spacing_of_the_two_first_layers_A": 3.6, "their_ranges_of_heights_A": [0.1, 0.17], "pairs_of_the_two_materials": {"B-Al": {"shortest_A": 3.56}, "B-Ni": {"shortest_A": 3.69}, "N-Al": {"shortest_A": 3.46}, "N-Ni": {"shortest_A": 3.68}}, "atoms_at_the_interface": {"h-BN": {"B": {"atoms": 20, "mean_bader_charge_e": 2.31}, "N": {"atoms": 20, "mean_bader_charge_e": -2.33}}, "upper NiAl": {"Ni": {"atoms": 9, "mean_bader_charge_e": -1.72}, "Al": {"atoms": 9, "mean_bader_charge_e": 1.47}}}}, "the leads' deeper relaxed planes": {"lower NiAl": {"Al": {"atoms": 18, "mean_bader_charge_e": 1.94}, "Ni": {"atoms": 18, "mean_bader_charge_e": -1.79}}, "upper NiAl": {"Ni": {"atoms": 18, "mean_bader_charge_e": -1.79}, "Al": {"atoms": 18, "mean_bader_charge_e": 1.94}}}, "net_bader_charge_e_per_nm2": {"lower NiAl": 0.1, "h-BN": -0.3, "upper NiAl": 0.1}}, "structure": {"about": "The relaxed slab. Its first 36 atoms and its next 36 are perfect crystal, which the lower and the upper lead continue.", "cell_A": [[8.6176, 0.0, 0.0], [0.0, 12.3135, 0.0], [0.0, 0.0, 37.0]], "atoms_A": [["Al", 2.394, 0.684, 8.505], ["Al", 6.224, 11.629, 8.505], ["Al", 1.436, 10.261, 8.505], ["Al", 5.266, 8.893, 8.505], ["Al", 0.479, 7.525, 8.505], ["Al", 4.309, 6.157, 8.505], ["Al", 8.139, 4.789, 8.505], ["Al", 3.351, 3.42, 8.505], ["Al", 7.181, 2.052, 8.505], ["Ni", 0.958, 2.736, 8.505], ["Ni", 4.788, 1.368, 8.505], ["Ni", 0.0, 0.0, 8.505], ["Ni", 3.83, 10.945, 8.505], ["Ni", 7.66, 9.577, 8.505], ["Ni", 2.873, 8.209, 8.505], ["Ni", 6.703, 6.841, 8.505], ["Ni", 1.915, 5.473, 8.505], ["Ni", 5.745, 4.104, 8.505], ["Al", 0.479, 1.368, 6.5], ["Al", 4.309, 0.0, 6.5], ["Al", 8.139, 10.945, 6.5], ["Al", 3.351, 9.577, 6.5], ["Al", 7.181, 8.209, 6.5], ["Al", 2.394, 6.841, 6.5], ["Al", 6.224, 5.473, 6.5], ["Al", 1.436, 4.104, 6.5], ["Al", 5.266, 2.736, 6.5], ["Ni", 7.66, 3.42, 6.5], ["Ni", 2.873, 2.052, 6.5], ["Ni", 6.703, 0.684, 6.5], ["Ni", 1.915, 11.629, 6.5], ["Ni", 5.745, 10.261, 6.5], ["Ni", 0.958, 8.893, 6.5], ["Ni", 4.788, 7.525, 6.5], ["Ni", 0.0, 6.157, 6.5], ["Ni", 3.83, 4.789, 6.5], ["Ni", 8.142, 5.859, 27.69], ["Ni", 4.312, 7.227, 27.69], ["Ni", 0.482, 8.595, 27.69], ["Ni", 5.27, 9.964, 27.69], ["Ni", 1.44, 11.332, 27.69], ["Ni", 6.227, 0.386, 27.69], ["Ni", 2.397, 1.755, 27.69], ["Ni", 7.185, 3.123, 27.69], ["Ni", 3.355, 4.491, 27.69], ["Al", 6.706, 7.911, 27.69], ["Al", 2.876, 9.279, 27.69], ["Al", 7.664, 10.648, 27.69], ["Al", 3.834, 12.016, 27.69], ["Al", 0.004, 1.07, 27.69], ["Al", 4.791, 2.439, 27.69], ["Al", 0.961, 3.807, 27.69], ["Al", 5.749, 5.175, 27.69], ["Al", 1.919, 6.543, 27.69], ["Ni", 6.227, 6.543, 29.695], ["Ni", 2.397, 7.911, 29.695], ["Ni", 7.185, 9.279, 29.695], ["Ni", 3.355, 10.648, 29.695], ["Ni", 8.142, 12.016, 29.695], ["Ni", 4.312, 1.07, 29.695], ["Ni", 0.482, 2.439, 29.695], ["Ni", 5.27, 3.807, 29.695], ["Ni", 1.44, 5.175, 29.695], ["Al", 4.791, 8.595, 29.695], ["Al", 0.961, 9.964, 29.695], ["Al", 5.749, 11.332, 29.695], ["Al", 1.919, 0.386, 29.695], ["Al", 6.706, 1.755, 29.695], ["Al", 2.876, 3.123, 29.695], ["Al", 7.664, 4.491, 29.695], ["Al", 3.834, 5.859, 29.695], ["Al", 0.004, 7.227, 29.695], ["Al", 8.134, 10.946, 14.584], ["Al", 3.348, 9.575, 14.582], ["Al", 7.182, 8.213, 14.591], ["Al", 2.394, 6.839, 14.581], ["Al", 6.223, 5.473, 14.58], ["Al", 1.432, 4.107, 14.583], ["Al", 5.264, 2.732, 14.591], ["Al", 0.479, 1.372, 14.583], ["Al", 4.31, 0.0, 14.581], ["Ni", 6.706, 0.687, 14.423], ["Ni", 1.913, 11.63, 14.425], ["Ni", 5.739, 10.258, 14.423], ["Ni", 0.956, 8.895, 14.425], ["Ni", 4.79, 7.525, 14.428], ["Ni", -0.001, 6.162, 14.422], ["Ni", 3.828, 4.784, 14.423], ["Ni", 7.655, 3.421, 14.427], ["Ni", 2.872, 2.053, 14.425], ["Al", 6.222, 11.63, 12.528], ["Al", 1.434, 10.262, 12.526], ["Al", 5.265, 8.892, 12.526], ["Al", 0.478, 7.527, 12.526], ["Al", 4.308, 6.157, 12.528], ["Al", 8.137, 4.789, 12.528], ["Al", 3.349, 3.42, 12.526], ["Al", 7.18, 2.054, 12.526], ["Al", 2.393, 0.684, 12.527], ["Ni", 4.787, 1.369, 12.49], ["Ni", -0.002, 0.001, 12.49], ["Ni", 3.828, 10.945, 12.49], ["Ni", 7.658, 9.577, 12.49], ["Ni", 2.871, 8.209, 12.49], ["Ni", 6.702, 6.843, 12.491], ["Ni", 1.913, 5.473, 12.489], ["Ni", 5.742, 4.103, 12.491], ["Ni", 0.956, 2.737, 12.49], ["Al", 4.308, 0.0, 10.504], ["Al", 8.138, 10.946, 10.504], ["Al", 3.351, 9.577, 10.503], ["Al", 7.181, 8.209, 10.503], ["Al", 2.393, 6.841, 10.503], ["Al", 6.223, 5.473, 10.505], ["Al", 1.436, 4.105, 10.503], ["Al", 5.266, 2.737, 10.503], ["Al", 0.478, 1.368, 10.504], ["Ni", 2.872, 2.052, 10.515], ["Ni", 6.702, 0.684, 10.516], ["Ni", 1.914, 11.63, 10.516], ["Ni", 5.745, 10.262, 10.516], ["Ni", 0.957, 8.894, 10.515], ["Ni", 4.787, 7.525, 10.516], ["Ni", -0.001, 6.157, 10.516], ["Ni", 3.83, 4.789, 10.516], ["Ni", 7.659, 3.421, 10.516], ["B", 2.281, 2.356, 18.114], ["B", 4.435, 1.127, 18.089], ["B", 6.59, 12.208, 18.07], ["B", 0.127, 10.977, 18.115], ["B", 2.281, 9.745, 18.122], ["B", 4.436, 8.514, 18.075], ["B", 6.589, 7.282, 18.069], ["B", 0.127, 6.051, 18.092], ["B", 2.281, 4.82, 18.128], ["B", 4.435, 3.59, 18.092], ["B", 6.59, 2.358, 18.071], ["B", 0.126, 1.126, 18.114], ["B", 2.282, 12.207, 18.105], ["B", 4.435, 10.976, 18.09], ["B", 6.59, 9.746, 18.063], ["B", 0.127, 8.514, 18.104], ["B", 2.281, 7.284, 18.128], ["B", 4.436, 6.052, 18.081], ["B", 6.589, 4.82, 18.078], ["B", 0.127, 3.588, 18.098], ["N", 0.848, 2.356, 18.106], ["N", 3.003, 1.125, 18.109], ["N", 5.156, 12.208, 18.077], ["N", 7.312, 10.977, 18.065], ["N", 0.848, 9.746, 18.148], ["N", 3.003, 8.514, 18.101], ["N", 5.157, 7.283, 18.069], ["N", 7.311, 6.051, 18.076], ["N", 0.849, 4.819, 18.1], ["N", 3.002, 3.588, 18.142], ["N", 5.157, 2.358, 18.054], ["N", 7.31, 1.126, 18.094], ["N", 0.848, 12.209, 18.122], ["N", 3.003, 10.976, 18.103], ["N", 5.157, 9.745, 18.08], ["N", 7.312, 8.514, 18.052], ["N", 0.847, 7.282, 18.129], ["N", 3.003, 6.052, 18.121], ["N", 5.157, 4.82, 18.07], ["N", 7.312, 3.589, 18.089], ["Ni", 5.271, 3.806, 21.77], ["Ni", 1.436, 5.173, 21.771], ["Ni", 6.229, 6.542, 21.77], ["Ni", 2.403, 7.914, 21.773], ["Ni", 7.186, 9.278, 21.769], ["Ni", 3.352, 10.648, 21.768], ["Ni", 8.143, 12.011, 21.772], ["Ni", 4.314, 1.074, 21.771], ["Ni", 0.488, 2.439, 21.768], ["Al", 3.832, 5.859, 21.613], ["Al", 0.008, 7.227, 21.611], ["Al", 4.794, 8.597, 21.613], ["Al", 0.961, 9.96, 21.603], ["Al", 5.748, 11.332, 21.613], ["Al", 1.919, 0.387, 21.615], ["Al", 6.71, 1.752, 21.612], ["Al", 2.879, 3.127, 21.604], ["Al", 7.663, 4.487, 21.612], ["Ni", 3.355, 4.49, 23.705], ["Ni", 8.144, 5.858, 23.705], ["Ni", 4.314, 7.227, 23.705], ["Ni", 0.484, 8.596, 23.704], ["Ni", 5.271, 9.963, 23.705], ["Ni", 1.44, 11.33, 23.704], ["Ni", 6.229, 0.386, 23.706], ["Ni", 2.4, 1.756, 23.704], ["Ni", 7.186, 3.122, 23.705], ["Al", 1.92, 6.543, 23.668], ["Al", 6.708, 7.911, 23.668], ["Al", 2.878, 9.281, 23.669], ["Al", 7.664, 10.646, 23.669], ["Al", 3.834, 12.016, 23.667], ["Al", 0.005, 1.07, 23.667], ["Al", 4.793, 2.439, 23.669], ["Al", 0.962, 3.806, 23.669], ["Al", 5.749, 5.175, 23.668], ["Ni", 1.441, 5.175, 25.679], ["Ni", 6.228, 6.543, 25.679], ["Ni", 2.398, 7.911, 25.679], ["Ni", 7.186, 9.279, 25.68], ["Ni", 3.356, 10.648, 25.679], ["Ni", 8.143, 12.016, 25.679], ["Ni", 4.313, 1.07, 25.68], ["Ni", 0.483, 2.438, 25.679], ["Ni", 5.27, 3.807, 25.68], ["Al", 0.004, 7.227, 25.691], ["Al", 4.792, 8.595, 25.692], ["Al", 0.962, 9.963, 25.692], ["Al", 5.749, 11.331, 25.692], ["Al", 1.919, 0.386, 25.69], ["Al", 6.707, 1.754, 25.692], ["Al", 2.877, 3.122, 25.692], ["Al", 7.664, 4.491, 25.691], ["Al", 3.834, 5.859, 25.691]]}, "run_times": ["r²SCAN+rVV10 relaxation of a bulk crystal, in our DFT code (2 atoms): 12 s on 16 vCPUs (AMD EPYC).", "r²SCAN+rVV10 relaxation of a bulk crystal, in our DFT code (4 atoms): 12 s on 8 vCPUs (AMD EPYC).", "r²SCAN+rVV10 relaxation of the bulk crystals on their common plane lattice, in our DFT code (2 atoms): 115 s on 16 vCPUs (AMD EPYC).", "search for the stack's forms with the learned potentials PET-MAD-XS and PET-MAD, 4 runs (220 atoms): 1,625 to 5,956 s each on 16 vCPUs (AMD EPYC, Intel Xeon).", "r²SCAN+rVV10 relaxation of the stack, in our DFT code, 6 runs (218 to 220 atoms): 25 to 108 s each on one H200.", "r²SCAN+rVV10 single point of a strained bulk crystal, in our DFT code (2 atoms): 90 s on 16 vCPUs (AMD EPYC).", "r²SCAN+rVV10 single point, in our DFT code, 3 runs (90 to 220 atoms): 35 to 71 s each on one H200.", "r²SCAN+rVV10 relaxation of one of the parted halves, in our DFT code, 2 runs (90 to 130 atoms): 10 to 27 s each on one H200.", "rev-vdW-DF2 relaxation of a bulk crystal, in our DFT code (2 atoms): 11 s on 16 vCPUs (AMD EPYC).", "rev-vdW-DF2 single point, in our DFT code, 3 runs (90 to 220 atoms): 20 to 40 s each on one H200.", "vdW-DF-cx relaxation of a bulk crystal, in our DFT code (2 atoms): 11 s on 16 vCPUs (AMD EPYC).", "vdW-DF-cx single point, in our DFT code, 3 runs (90 to 220 atoms): 22 to 40 s each on one H200.", "r²SCAN transmission in our DFT code, 2 runs (400 atoms): 238 to 2,619 s each on one H200.", "PBEsol transmission in our DFT code (400 atoms): 207 s on one H200.", "LAK transmission in our DFT code (400 atoms): 454 s on one H200."]}